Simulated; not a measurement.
{"formula": "Ba5La3S8", "space_group": "R-3m", "property": "electric field gradients and quadrupole couplings", "method": {"name": "r²SCAN+rVV10", "program": "dft", "known_error": "In our tests on 74 crystals, 83 quadrupole couplings of various elements lay typically 10% from the measured ones, and within 25% four times in five, though small ones can be far off."}, "notes": ["The gradients are for atoms at rest. Vzz is the tensor's principal value of largest size. A coupling is the size of eQVzz/h, for the isotope's tabulated quadrupole moment Q (Stone, IAEA, INDC(NDS)-0833, 2021). A site's number counts its element's sites in the structure's order."], "values": {"sites": {"Ba1": {"Vzz_1e21_V_per_m2": 4.36, "asymmetry": 0.0, "isotope": "137Ba", "quadrupole_coupling_size_MHz": 24.9, "highest_NQR_line_MHz": 12.4}, "Ba2": {"Vzz_1e21_V_per_m2": -5.52, "asymmetry": 0.0, "isotope": "137Ba", "quadrupole_coupling_size_MHz": 31.5, "highest_NQR_line_MHz": 15.7}, "Ba3": {"Vzz_1e21_V_per_m2": -3.36, "asymmetry": 0.7, "isotope": "137Ba", "quadrupole_coupling_size_MHz": 19.2, "highest_NQR_line_MHz": 10.4}, "La": {"Vzz_1e21_V_per_m2": 2.66, "asymmetry": 0.78, "Vzz_axis": "at 68° to its shortest bond (to S)", "isotope": "139La", "quadrupole_coupling_size_MHz": 13.2, "highest_NQR_line_MHz": 2.65}, "S1": {"Vzz_1e21_V_per_m2": -0.25, "asymmetry": 0.0, "isotope": "33S", "quadrupole_coupling_size_MHz": 0.425, "highest_NQR_line_MHz": 0.213}, "S2": {"Vzz_1e21_V_per_m2": -1.68, "asymmetry": 0.13, "isotope": "33S", "quadrupole_coupling_size_MHz": 2.82, "highest_NQR_line_MHz": 1.41}}}, "structure": {"cell": {"a": 8.675, "c": 21.542}, "sites": [["Ba", "3a", 0, 0, 0], ["Ba", "3b", 0, 0, 0.5], ["Ba", "9d", 0.5, 0, 0.5], ["La", "9e", 0.5, 0, 0], ["S", "6c", 0, 0, 0.258], ["S", "18h", 0.1603, 0.8397, 0.5896]], "relaxed_in": "r²SCAN+rVV10", "starting_structure": "a calculated one from the Alexandria database"}, "ground_state": {"method": "r²SCAN+rVV10", "program": "dft", "energy_above_hull_meV_per_atom": 33, "magnetic_order": "none"}, "notes_on_the_results": {"notes": ["At Ba1, Ba2, Ba3, S1 and S2, a coarser mesh of k-points may change the gradient by up to a quarter, or by 0.04 × 10²¹ V/m² where it is small."]}, "run_times": {"this_property": ["r²SCAN+rVV10 single point with electric field gradients, 2 runs (16 atoms): 12 s (6×6×6 k-mesh) and 17 s (432 k-points) on 16 vCPUs (AMD EPYC)."]}}